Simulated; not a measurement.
{"formula": "GaTe", "space_group": "C2/m", "property": "the optical frequencies, with the atoms that move in each", "method": {"name": "lattice dynamics at Γ, starting from the crystal as relaxed in r²SCAN+rVV10", "program": "our DFT code", "run_in": "r²SCAN+rVV10", "as_run": ["Our DFT code calculated the vibrations at Γ from displacements in r²SCAN+rVV10, for the relaxed crystal."], "in_general": "The harmonic frequencies at the zone centre of the primitive cell are calculated in the ground state's own method and magnetic order, for a metal or an insulator. They leave out the longitudinal shift, anharmonicity and the rest of the zone, so they can't show that a crystal is stable. Against 15 or more crystals' measurements, r²SCAN's and HSE06's highest frequency was typically 2 or 3% off, more if soft. Our DFT code gives the force constants, or VASP the forces on displaced atoms, from which our own scripts take them. The scripts impose the crystal's symmetry and the acoustic sum rule, and find the modes."}, "notes": ["Our DFT code calculated the vibrations at Γ from displacements in r²SCAN+rVV10, for the relaxed crystal."], "structure": {"cell": {"a": 17.595, "b": 4.084, "c": 10.542, "beta": 105.27}, "sites": [["Ga", "4i", 0.0629, 0, 0.0825], ["Ga", "4i", 0.2604, 0, 0.6987], ["Ga", "4i", 0.3623, 0, 0.5829], ["Te", "4i", 0.0409, 0, 0.3254], ["Te", "4i", 0.3395, 0, 0.3248], ["Te", "4i", 0.345, 0, 0.9481]], "relaxed_in": "r²SCAN+rVV10", "starting_structure": "a measured one from the Crystallography Open Database"}, "values": {"lowest_optical_vibration_at_Γ_in_cm⁻¹": 41, "highest_vibration_at_Γ_without_the_longitudinal_shift_in_cm⁻¹": 285}, "notes_on_the_results": {"notes": ["Optical vibrations at Γ in cm⁻¹, each with the element that has the largest share of its kinetic energy: 41 (64% Te), 42 (65% Te), 42 (63% Te), 52 (64% Te), 53 (71% Te), 57 (62% Te), 65 (65% Te), 67 (63% Te), 70 (62% Te), 77 (64% Te), 92 (61% Te), 93 (78% Te), 110 (94% Te), 116 (92% Te), 116 (96% Te), 143 (51% Te), 154 (58% Te), 161 (58% Ga), 165 (65% Ga), 167 (63% Ga), 170 (63% Ga), 172 (64% Ga), 176 (64% Ga), 177 (64% Ga), 179 (71% Ga), 197 (71% Ga), 206 (70% Ga), 210 (75% Ga), 213 (73% Ga), 216 (80% Ga), 269 (96% Ga), 277 (95% Ga), 285 (94% Ga). In a polar crystal these are the transverse frequencies.", "Each element's frequency in cm⁻¹, if one of its atoms moved in every primitive cell, all in step, with the other atoms held, as a root mean square over sites and directions: Ga 178 and Te 117. The root mean square of all the frequencies at Γ, with the three acoustic ones as zero, is 150 cm⁻¹."]}, "run_times": {"this_calculation": ["Our DFT code, r²SCAN+rVV10 finite-difference Γ-point phonons with their ground state, 2 runs (12 atoms): 9.6 min (60 k-points) and 40 min (288 k-points) on 16 vCPUs (Intel Xeon)."]}}